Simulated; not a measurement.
{"formula": "Y2TiPt2In3", "space_group": "Amm2", "property": "plasma frequency and Fermi velocity", "method": {"name": "r²SCAN", "program": "The DFT code and BoltzTraP2 26.3.1", "known_error": "In our tests on 28 metals, its plasma frequencies missed the measured ones by 13% in the median and were mostly too high, most of all in the magnets Fe and FeSn, at 1.7 and 2.6 times the measured."}, "notes": ["BoltzTraP2 interpolated the bands from 531 irreducible k-points. The sums over the Fermi surface are at 300 K, without spin–orbit coupling. The plasma frequency is Drude's, unscreened. All electrons are taken to have one mean free path λ, which isn't calculated. Correlations that make electrons heavier are left out."], "structure": {"cell": {"a": 3.444, "b": 13.293, "c": 7.536}, "sites": [["Y", "4d", 0, 0.2111, 0], ["Ti", "2a", 0, 0, 0.3616], ["Pt", "4e", 0.5, 0.1514, 0.2975], ["In", "2b", 0.5, 0, 0.0263], ["In", "4e", 0.5, 0.1112, 0.6702]], "relaxed_in": "r²SCAN", "starting_structure": "a calculated one from the Open Quantum Materials Database"}, "values": {"plasma_frequency_eV": 3.59, "rms_fermi_velocity_1e5_m_per_s": 4.55, "resistivity_times_mean_free_path_1e-16_ohm_m2": 18.5, "lowest_plasma_frequency_eV": 2.53, "highest_plasma_frequency_eV": 4.91, "resistivity_times_mean_free_path_along_best_axis_1e-16_ohm_m2": 11.1, "resistivity_times_mean_free_path_along_worst_axis_1e-16_ohm_m2": 33.0}, "ground_state": {"method": "r²SCAN", "program": "dft", "energy_above_hull_meV_per_atom": 92, "magnetic_order": "none"}, "notes_on_the_results": {"notes": ["The plasma frequency is 4.91 eV along a, 2.87 along b and 2.53 along c, with a root mean square of 3.59. On their own k-mesh, these sums have 0.52 states per eV and atom at the Fermi level.", "The resistivity times λ is 11.1 × 10⁻¹⁶ Ω m² along a, 24.1 along b and 33.0 along c, with a harmonic mean of 18.5."]}, "run_times": {"this_property": ["r²SCAN single point with band energies (8 atoms, 256 k-points, bands at 84 k-points): 34 s on 4 vCPUs (AMD EPYC).", "r²SCAN single point with band energies, 4 runs (8 atoms, 256 k-points): from 15 s (bands at 215 k-points) to 25 s (bands at 531 k-points) on 16 vCPUs (AMD EPYC), summing to 85 s.", "BoltzTraP2, band interpolation and Boltzmann transport, 3 runs (8 atoms): from 4 s (5 bands, 84 irreducible k-points) to 4 s (6 bands, 531 irreducible k-points) on 4 vCPUs (AMD EPYC), summing to 12 s.", "Together these used 26 vCPU-minutes."]}}